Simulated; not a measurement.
{"formula": "YNi2Si", "space_group": "Pnma", "property": "dilute substitutional solute", "of": {"solute": "V"}, "method": {"name": "r²SCAN supercell, relaxed in a fixed cell and corrected for its strain", "program": "dft", "known_error": "In pure non-magnetic metals, plain r²SCAN missed 22 measured heats of solution by 0.13 eV on average and up to 0.5, 32 changes of volume by 0.6 Å³ and up to 3.8, with transition metals' the worst, and 18 bindings with a vacancy by 0.07 eV and up to 0.2, and all three heats at saturation were 0.3 to 0.7 eV too high; no compound was checked."}, "notes": ["One atom of V took the place of one of Si or Ni or Y in a supercell of 64 atoms that repeats every 10.8 Å, and the atoms were relaxed in the fixed cell. Each of three unlike sites was calculated."], "caution": "Some of these results are doubtful; see the notes after them.", "structure": {"cell": {"a": 7.042, "b": 6.312, "c": 5.413}, "sites": [["Y", "4c", 0.0319, 0.25, 0.1514], ["Ni", "8d", 0.1687, 0.058, 0.5894], ["Si", "4c", 0.3747, 0.25, 0.8484]], "relaxed_in": "r²SCAN", "starting_structure": "a calculated one from the Materials Cloud three-dimensional crystals database, as copied in the data set Massive Atomic Diversity"}, "values": {"replaces": "Si", "heat_of_solution_from_its_element_eV": 1.03, "chemical_potential_of_the_replaced_atom_for_that_heat_from_its_element_eV": -1.57, "heat_of_solution_at_saturation_eV": 1.18, "change_of_volume_Å3_per_solute_atom": 4.2, "solute_moment_μB": 1.1}, "ground_state": {"method": "r²SCAN", "program": "dft", "energy_above_hull_meV_per_atom": 1, "magnetic_order": "none"}, "notes_on_the_results": {"notes": ["Its heat of solution on Si is 1.03 eV, counted from bcc V (space group Im-3m). That is for the growth of the host that favours the solute most, with a chemical potential, counted from the element at 0 K, of −1.57 eV for Si, in equilibrium with solid YNi₄Si from the Materials Project, solid Y₃Ni₆Si₂ from the Materials Project and solid YNiSi (structure by analogy). The heat would be 1.05 eV on Ni and 1.11 eV on Y, in the growth that favours each. So those differences needn't be site preferences. The V prefers the site of Si to that of Ni by 0.02 eV where the host is grown poorest in Si or Ni, and the site of Ni to that of Si by 0.04 eV where it is poorest in Y. At saturation the heat on Si is 1.18 eV, with chemical potentials, counted from the elements at 0 K, of −0.15 eV for V and −1.57 eV for Si, in equilibrium with solid YNi₄Si from the Materials Project, solid Y₃Ni₆Si₂ from the Materials Project, solid YNiSi (structure by analogy) and solid V₃Si from the Materials Project. That heat depends on how stable solid YNiSi really is, for which only a predicted structure was used. The higher the heat at saturation, the less dissolves.", "With the V on Si, relaxing moves the nearest atoms: 6 Ni by between 0.02 Å inwards and 0.12 Å outwards. The V ends 0.10 Å off the site, and as nearest neighbours has 6 Ni at 2.37 to 2.45 Å. By the cell's stress and the host's bulk modulus, each atom of V would swell the crystal by 4.2 Å³, or 28% of a mean atom's volume. The solute is set against the supercell relaxed without it, which lies 0.06 eV under the undistorted crystal. The V has a moment of 1.11 μB. A real solute's may fluctuate or be screened, which this calculation can't show, and its size and heat depend on it. The cell has a net moment of 1.74 μB, along the solute's.", "On Ni the V would change the volume by +6.9 Å³, has a moment of 1.94 μB, and has 3 Ni at 2.46 to 2.72 Å, 3 Si at 2.46 to 2.59 Å and 1 Y at 2.87 Å. On Y it would change the volume by −10.3 Å³, has a moment of 2.09 μB, and has 8 Ni at 2.66 to 3.08 Å and 3 Si at 2.72 to 2.85 Å.", "No site between the atoms was calculated. Each cell was relaxed again after the V had been pushed 0.3 Å off its place, so that no symmetry could hold it. That lowered the cell's energy by 0.06 eV for the lone V on Si, and the results above are for that form. A lower form may still have been missed. Zero-point motion and the entropy of vibrations are left out.", "The remaining notes are on the crystal's structure and ground state.", "Learned potentials relaxed some other structures of this formula and put them higher, and DFT didn't calculate them, so one may still be lower."]}, "run_times": {"this_property": ["Choice of a supercell: 2 s on 16 vCPUs (AMD EPYC).", "r²SCAN single point, 13 runs: from 11 s (16 atoms, 576 k-points) to 17 min (64 atoms, 144 k-points, spin-polarised) on 16 vCPUs (AMD EPYC), summing to 71 min.", "r²SCAN relaxation in a fixed cell, 13 runs (64 atoms, 3×3×3 k-mesh): from 63 s (4 steps) to 8.4 min (spin-polarised, 8 steps) on 16 vCPUs (AMD EPYC), summing to 42 min.", "Together these used 30 vCPU-hours.", "Its runs, timed or not, include those on the perfect crystal, but not any shared ones behind its elements' energies and its competing phases."]}}